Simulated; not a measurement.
{"formula": "BaAg", "space_group": "Pm-3m", "property": "relaxed structure and formation energy", "method": {"name": "r²SCAN", "program": "dft", "known_error": "On alloys and other crystals with few anions or none in our tests, it missed measured formation enthalpies by 0.05 eV per atom and volumes by 1.5% on average. Its competing phases and elements may have used any of our builds. Put on one zero, their energies agreed within 0.13 meV per atom in nine of ten, but about one magnetic run in fifty ended in another state."}, "notes": ["A learned potential took the relaxation's first steps, and DFT finished it. No distortion of lower symmetry was looked for, except any that an order of spins or orbitals brings, so the crystal may be unstable against one.", "The hull is built from a list of measured and predicted phases of these elements, in the same method. Most of those were relaxed by a learned potential and then loosely by DFT, which in a few left the potential's cell as it was.", "In our tests the cohesive energies of 22 transition metals missed by 0.4 eV per atom on average, and a compound carries its elements' errors in proportion.", "The states at the Fermi level are averaged over about 0.1 eV.", "The formation energy is relative to bcc Ba and fcc Ag."], "values": {"formation_energy_eV_per_atom": -0.228, "energy_above_hull_meV_per_atom": 39, "cohesive_energy_eV_per_atom": 2.68, "band_gap_eV": 0.0, "states_at_fermi_level_per_eV_per_atom": 0.94, "unenhanced_sommerfeld_coefficient_mJ_per_K2_per_mol_of_atoms": 2.22, "density_g_per_cm3": 6.0, "volume_Å3_per_atom": 33.95, "magnetic_order": "none", "dimensions_of_bonding": 3, "is_polar": false, "nearest_neighbours_Å": {"Ba–Ag": 3.53}, "neighbours": {"Ba": "8 Ag at 3.53 Å and 6 Ba at 4.08 Å", "Ag": "8 Ba at 3.53 Å [cube]"}, "lowest_mixture_of_other_formulas": [{"formula": "Ba5Ag6", "space_group": "Cmmm", "share_of_atoms": 0.55, "formation_energy_eV_per_atom": -0.263, "structure_is_from": "Alexandria"}, {"formula": "Ba5Ag4", "space_group": "Pnma", "share_of_atoms": 0.45, "formation_energy_eV_per_atom": -0.224, "structure_is_by_analogy": true}], "energy_above_that_mixture_meV_per_atom": 18}, "measured": ["Measured on BaAg (FeB type, Pnma): density 5.68 g/cm³ (X-ray diffraction).", "Measured on BaAg (Pnma): volume 35.86 Å³/atom (diffraction)."], "structure": {"cell": {"a": 4.08}, "sites": [["Ba", "1a", 0, 0, 0], ["Ag", "1b", 0.5, 0.5, 0.5]], "relaxed_in": "r²SCAN", "before_relaxation": {"source": "a calculated one from the Alexandria database", "space_group": "Pm-3m", "cell": {"a": 4.133}, "sites": [["Ba", "1a", 0, 0, 0], ["Ag", "1b", 0.5, 0.5, 0.5]]}}, "notes_on_the_results": {"notes": ["The crystal lies 39 meV per atom above another structure of this formula, a measured one (COD 2105337) in space group Pnma. That structure has a formation energy of −0.267 eV per atom and 36.0 Å³ per atom, and is listed with 8 atoms in its primitive cell. On its own mesh of k-points, that structure's gap is zero in r²SCAN.", "The relaxed crystal is itself among the listed phases, one built by analogy with a form of MgAg.", "No lower state came from starting with parallel or opposed spins. The first, coarse run had moments, which died in the relaxation."]}, "run_times": {"relaxation_and_ground_state": ["The learned potential PET-MAD, first guess at the structure, which DFT may not use (2 atoms): 13 s on 4 vCPUs (Intel Xeon).", "r²SCAN single point, 8 runs: from 7 s (2 atoms, 864 k-points, light settings) to 18 s (4 atoms, 432 k-points, spin-polarised, light settings) on 4 vCPUs (Intel Xeon), summing to 83 s.", "r²SCAN relaxation, 3 runs (2 atoms, 4 steps): from 19 s to 21 s (both of those: 1,372 k-points, spin-polarised) on 4 vCPUs (Intel Xeon), summing to 60 s.", "r²SCAN single point with band energies (2 atoms, 686 k-points, bands at 140 k-points): 10 s on 4 vCPUs (Intel Xeon).", "Together these used 11 vCPU-minutes."]}}